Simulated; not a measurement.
{"formula": "RbTiSeS2", "space_group": "P-1", "property": "refractive index and optical absorption", "method": {"name": "r²SCAN+rVV10 by independent particles, moved to HSE06's gap, without excitons, local fields, phonons or spin–orbit coupling", "program": "dft", "known_error": "In our tests on 54 crystals with direct gaps over 1.2 eV, it missed the refractive index measured below the gap by 3% on average, while Abbe numbers were about a quarter too high, and absorption near the edge was often only half the measured."}, "notes": ["The onsets share the error of HSE06's gap. In our tests on 150 semiconductors to which it gave 1 to 4 eV, HSE06 missed the measured gap by 0.3 eV on average, and was up to about 1 eV too narrow in ionic ones.", "Coordinates of k are in the reciprocal axes of the conventional cell."], "caution": "Some of these results are doubtful; see the notes after them.", "values": {"refractive_index_at_long_wavelengths": 2.55, "electronic_permittivity": 6.5, "refractive_index_at_589_nm": 3.08, "refractive_index_at_589_nm_by_polarisation": {"nearly perpendicular to the ac plane": 2.48, "at 6° from c": 2.98, "at 22° from a": 3.66}, "birefringence_at_long_wavelengths": 0.568, "birefringence_at_589_nm": 1.181, "abbe_number": null, "onset_of_direct_absorption_at_1_per_μm_eV": 1.92, "onset_above_band_gap_eV": 0.37, "onset_of_direct_absorption_at_10_per_μm_eV": 2.28, "direct_absorption_at_589_nm_per_μm": 6.2, "efficiency_of_an_ideal_solar_cell_0.5_μm_thick_by_direct_absorption_percent": 22.0}, "structure": {"cell": {"a": 6.31, "b": 6.323, "c": 7.992, "alpha": 92.18, "beta": 114.09, "gamma": 111.21}, "sites": [["Rb", "2i", 0.2259, 0.1572, 0.3791], ["Ti", "2i", 0.2262, 0.5135, 0.9389], ["Se", "2i", 0.2035, 0.6186, 0.6293], ["S", "2i", 0.2225, 0.6673, 0.2056], ["S", "2i", 0.3395, 0.211, 0.9759]], "relaxed_in": "r²SCAN+rVV10", "starting_structure": "a guess, made by putting other elements into another crystal's structure, and relaxing or resizing it with learned potentials"}, "ground_state": {"method": "r²SCAN+rVV10", "program": "dft", "energy_above_hull_meV_per_atom": 12, "magnetic_order": "none"}, "notes_on_the_results": {"notes": ["Every transition is moved up by 0.66 eV, which makes the least direct gap 1.61 eV, as in HSE06. The band gap in HSE06 is 1.55 eV, and without phonons nothing is absorbed between the two.", "The transition across r²SCAN+rVV10's least direct gap, at the zone-boundary point k = (0.5, −0.5, 0), is weak: its Kane energy 2|p|²/m is 0.07 eV, as a mean over polarisations. The first transition at that point whose mean Kane energy is 1 eV or more lies 2.36 eV higher.", "Direct absorption that is under 1 per μm, but can still matter in a thick piece, begins at the least direct gap of 1.61 eV.", "Some polarisation reaches 1 per μm at 1.64 eV, and at 1.99 eV all of them do, a spread of 0.35 eV. The first polarisation lies at 31° from c and the last at 16° from b, 80° apart. In between, the strongest absorption falls back to 1.1 per μm, at 1.89 eV.", "Up to 9 eV, the mean ε₂, smoothed by 0.1 eV, has peaks of 5.9 at 3.0 eV, 6.4 at 4.1 eV and 6.4 at 4.9 eV.", "Light of 589 nm lies above the direct gap, so the index there is the real part of a complex one, which we haven't tested and which can change fast with the wavelength. The mean index rises by 0.0895 from 656 to 486 nm, for an Abbe number of 23.1, which doesn't count, since the crystal absorbs at or near those wavelengths.", "Sunlight (AM1.5G) offers 27.3 mA/cm² above the band gap of 1.55 eV, of which a film 500 nm thick on a mirror, with no reflection at its front, absorbs 19.3 by direct transitions. With only the radiative loss of a perfect absorber with that gap, a film's efficiency would be 22.0%.", "The remaining notes are on the crystal's structure and ground state.", "At its size, the gap in r²SCAN+rVV10 is typically 20 to 40% too narrow, by our tests, and can be under half the real one."]}, "run_times": {"this_property": ["HSE06 single point with band energies (10 atoms, 60 k-points, bands at 8 k-points): 27 s on 16 vCPUs (Intel Xeon).", "r²SCAN+rVV10 single point with independent-particle optics (10 atoms, 144 k-points, 36-point k-mesh for the optics, 107 bands, k·p interpolation between the k-points): 28 s on 16 vCPUs (Intel Xeon).", "r²SCAN+rVV10 single point with independent-particle optics (10 atoms, 144 k-points, 1 k-point for the optics, 26 empty bands): 29 s on 16 vCPUs (Intel Xeon).", "Together these used 22 vCPU-minutes."]}}